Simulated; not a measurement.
{"formula": "Rh5PdAl6", "space_group": "Immm", "property": "optical response and colour of a metal", "method": {"name": "r²SCAN", "program": "dft", "known_error": "In our tests on 21 metals, its reflectance near 633 nm missed the measured one by 4 percentage points in the median, but by 19 to 28 in copper, TiN and AuAl₂, and in an earlier test by 38 in VN."}, "notes": ["The spectrum is that of independent particles, without local fields or spin–orbit coupling. The free electrons' damping isn't calculated, but taken as 0.1 eV. The transitions between bands are smeared by 0.1 eV, and their lifetimes, which would smooth peaks and dips, are left out.", "A reflectance is a flat surface's at normal incidence, and the colour is that of its mirror reflection in daylight. They and ε are means over polarisations. The film is free-standing and has that mean ε, and the sunlight is AM1.5G. The sphere is far smaller than the wavelength, and a value for a range is a mean over photon energy.", "The lowest plasmon is taken as the first energy at which ε₁ rises through zero with an ε₂ under 2, or under 5 if that zero is sharp. The strongest peak of energy loss can lie far higher. Over 8 eV ε₁ often grazes zero, so the plasmon can be many eV wide, and another zero could have counted. Its energy hasn't been tested against measurement."], "values": {"unscreened_plasma_energy_of_free_electrons_eV": 4.54, "least_unscreened_plasma_energy_over_polarisations_eV": 4.26, "polarisation_of_plasmon_and_onset": "along a", "lowest_plasmon_eV": 19.73, "interband_onset_eV": null, "reflectance_percent": {"450 nm": 39, "550 nm": 44, "633 nm": 49, "650 nm": 50}, "permittivity_at_633_nm": {"ε1": -1.9, "ε2": 12}, "interband_ε2": {"0.5 eV": 59, "0.75 eV": 29, "1 eV": 20, "1.25 eV": 17, "1.5 eV": 15, "2 eV": 11, "3 eV": 8.9, "5 eV": 5.1}, "plasmonic_quality_−ε1/ε2_at_633_nm": 0.16, "colour_CIELAB": {"L*": 72, "a*": 3, "b*": 6, "C*": 6}, "sunlight_absorbed_by_an_opaque_piece_percent": 44, "daylight_through_a_10_nm_film_percent": 39, "width_of_hyperbolic_range_eV": 0.0, "absorption_of_a_small_sphere_in_water_um2_per_um3": {"400 to 700 nm": 22, "700 to 1350 nm": 7.8}, "mean_interband_ε2_from_800_to_2500_nm": 25}, "structure": {"cell": {"a": 4.245, "b": 5.935, "c": 12.747}, "sites": [["Rh", "2a", 0, 0, 0], ["Rh", "4i", 0, 0, 0.3332], ["Rh", "4j", 0.5, 0, 0.1649], ["Pd", "2d", 0.5, 0, 0.5], ["Al", "4h", 0, 0.2532, 0.5], ["Al", "8l", 0, 0.2482, 0.1685]], "relaxed_in": "r²SCAN", "starting_structure": "a calculated one from the Alexandria database"}, "ground_state": {"method": "r²SCAN", "program": "dft", "energy_above_hull_meV_per_atom": 32, "magnetic_order": "none"}, "notes_on_the_results": {"notes": ["The free electrons' plasma energy is 4.54 eV (4.8 along a, 4.3 along b and 4.6 along c). The plasmon is given for light polarised along a, where the crystal conducts best. That polarisation's ε₁ first rises through zero at 2.36 eV, but with an ε₂ of 9.7 that is too damped to count as a plasmon. The lowest zero that is sharp, or has little loss, is the plasmon at 19.73 eV.", "Up to 8 eV, the mean ε₂ of the transitions between bands has a local peak of 9.4 at 6.4 eV. For light polarised along a, the ε₂ of the transitions between bands is already over 1 at 0.3 eV, the lowest energy that is looked at, so no onset is given. A clear window, in which it stays under 1 just above the plasmon, is looked for only where the plasmon lies under 5 eV.", "At 633 nm, by axis, ε is −2.6 + 11i along a, 0.10 + 13i along b and −3.3 + 12i along c. Depending on the polarisation, it reflects 50% along a, 46% along b and 52% along c, a contrast of 5 points by the unrounded values.", "Between 0.5 and 5 eV, a small sphere of it in water absorbs with its most prominent peak at 4.76 eV, where its cross-section for each volume is 57 μm² per μm³ and ε is 0.58 + 5.8i. The sphere's plasmon needs ε₁ near −3.5 and a small ε₂.", "From 1.94 eV to 2.43 eV, ε₁ is negative for one polarisation and positive for another, and that is the widest of several such stretches. But to count as hyperbolic it has to be larger in size than ε₂ in both, and no such range is 0.05 eV wide. Within that stretch it comes nearest at 2.28 eV, where ε is −0.45 + 9.9i along a, 1.6 + 11i along b and −1.4 + 9.9i along c."]}, "run_times": {"this_property": ["r²SCAN single point with independent-particle optics (12 atoms, 432 k-points, 143 bands, k·p interpolation between the k-points): 4.5 min on 4 vCPUs (AMD EPYC)."]}}